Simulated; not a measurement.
{"film": "amorphous InGaZnO₄ of low density (4.75 g/cm³)", "defect": "one added H", "method": "Plane-wave PAW DFT in VASP 6.6.1, with the potentials In_d, Ga_d_GW, Zn, O and H, at 450 eV, in a periodic amorphous cell of about 72 metal atoms, made self-consistent at the one k-point (¼, ¼, ¼). Each run begins with a rough one in PBEsol, which in a charged cell gives a BRMIX warning, as it starts from neutral atoms. Every run is a single point at a structure that r²SCAN relaxed in our DFT code, in a cell that a learned potential had quenched. A defect's structure is a minimum from a search about one site. It needn't be the lowest there, nor its charge the stable one. The cell has one defect for about 100 O, and a uniform background cancels any charge. Its O are matched to the perfect film's by the least movement, which also names any vacant site, and a distance from the defect is from the nearest of that site and its H. r²SCAN and LAK are meta-GGAs, and HSE06 is a screened hybrid. A shift is a core electron's binding energy, as XPS sees it, less its element's mean in the perfect cell. An initial-state shift has no hole, and is that of the depth of r²SCAN's 1s level, for the metals too. A shift with the hole comes from the cost in total energy of taking an electron from one atom's O 1s, In 3d, Ga 2p or Zn 2p shell and out of the cell, while the valence electrons relax, without spin, and the atoms and the other core electrons are held. That cost less the 1s level's depth is set against its mean over eight O, or two atoms of that metal, drawn at random from the perfect cell, and the difference is added to the initial-state shift. A defect's cell is aligned with the perfect one on the levels of the half of the atoms that lie furthest from the defect. The atoms described are any hydroxyl's O, the nearest metal to any H on metal and, where electrons are trapped, the nearby metal or pair of metals whose spheres gain most s electrons in r²SCAN. Beside an H, those must also match the metals that hold the electrons in our DFT code. If that leaves no O or no metal, the most changed one is added, which is that within 4 Å whose 1s level the defect moves most, up or down. In, Ga and Zn count as bonded to O within 2.65, 2.35 and 2.5 Å, and to H within 2.45, 2.2 and 2.25, and H to O within 1.3.", "film's_making": "The film is modelled by 8 cubic, periodic and stoichiometric cells of 168 atoms, with no surface and no hydrogen of their own. A learned potential cooled each from a melt, at 10 K/ps from 1,900 to 700 K, in a swollen box that it then released, which left it less dense, with wider voids. r²SCAN relaxed the cells to zero pressure, though a cube keeps a shear stress of about 1 GPa, and aged them: it put a vacancy (neutral, and +2) or a proton at each O, or a hydride beside each metal atom, relaxed, undid that and relaxed again, and kept any form that was over 0.04 eV lower with no O–O or metal–metal bond. A wider search can still find lower ones. A sputtered or ALD film isn't made so, and its structure may differ.", "known_errors": "An initial-state shift can have the wrong sign beside a defect: in our first 450 or so defects, r²SCAN's hole added 0.4 to 1.0 eV at a hydroxyl, and took 0.3 to 1.0 eV from a metal with trapped electrons, 0.2 ± 0.1 from a hydride's metal and 0.1 ± 0.2 from an O beside a vacancy. Beside a charged defect that was alone, with no free carriers, the shifts would be roughly 0.2 eV higher for each positive charge and lower for each negative one, which can be 100% of them, and that isn't added. The few drawn atoms leave the zero of the shifts with a hole unsure by about 0.04 eV, or 8% of a shift of 0.5 eV. In five defects' cells, a cutoff of 600 eV or four k-points moved r²SCAN's shifts by at most 0.01 eV, or 2% of their mean size. Between gases, such shifts were within about 5% of those of PySCF with all electrons, though each metal had only two or three gases. No larger cell was tried, and no second code has repeated a film.", "lab_check": "Against hydroxyls' measured O 1s shifts in eight crystalline hydroxides and oxyhydroxides, r²SCAN's were 14% (0.16 eV) off on average, mostly too small, which passes our bar of 25%. LAK's and HSE06's were 12% off. In amorphous InGaZnO₄, ZnGa₂O₄ and ZnAl₂O₄, seven separations of O 1s from a metal's line, less the same in that metal's own oxide, were 92% (0.23 eV) off in r²SCAN, which misses that bar, though the sources themselves scatter by 0.1 to 0.3 eV. The shifts of metal–metal bonds in GaSe and InSe had the right sign and were 33% too small, but are too few for a test. No shift at a vacancy or a hydride was checked.", "series": "XPS shifts: added H atoms in amorphous InGaZnO₄ of low density (4.75 g/cm³)", "cell": {"name": "cell 5, site 161", "atoms_with_no_defect": "In24 Ga24 Zn24 O96", "side_Å": 13.77, "film's_density_g/cm³": 4.75}, "charge": "−1", "hydrogen_is": "H on metal", "atoms_within_4_Å_of_the_defect_or_described_below,_by_their_numbers_in_this_cell,_xyz_in_Å": "H 168: 0.00 0.00 0.00; In 7: -0.53 -1.15 -1.27; O 85: -2.48 0.18 -0.70; Ga 29: 2.50 -0.59 -1.07; O 93: 1.39 -2.02 -1.31; O 162: 2.74 -0.06 0.69; O 126: 1.93 0.82 -2.07; In 2: -2.74 -0.63 1.23; O 83: -1.85 -2.42 0.52; In 16: 0.78 2.47 -1.71; Zn 49: 2.06 -1.60 1.78; O 98: 1.72 2.81 0.20; O 159: -1.23 -0.02 3.11; O 153: -0.77 3.35 -0.55; In 22: -2.44 2.20 -1.19; O 89: 0.01 -0.70 -3.48; O 111: -1.09 1.94 -2.80; In 19: 0.49 1.37 3.30; Ga 41: 2.96 1.76 1.08; O 138: 1.21 -3.21 1.24; O 77: -0.63 2.85 2.34; O 124: -2.05 -2.08 -2.46; Ga 33: 0.27 3.70 0.94; O 155: 1.42 -0.79 3.55", "about_this_form": ["This form came from a search for H on metal, which usually isn't the lowest at this charge: in r²SCAN a hydroxyl beside a metal–metal bond is often lower."], "atoms": [{"line": "O 1s of atom 126", "is": "the most changed O within 4 Å", "neighbours_(and_how_many_O_each_metal_has)": "Ga at 1.82 Å (4 O), Zn at 1.98 Å (4 O), In at 2.04 Å (5 O)", "from_the_defect_Å": 2.95, "in_the_perfect_film": "Ga at 1.86 Å (4 O), In at 2.08 Å (5 O), Zn at 2.12 Å (4 O), In at 2.31 Å (5 O)", "moved_from_there_Å": 0.73, "initial-state_shift_in_r²SCAN_eV": -0.72, "of_which_the_change_from_the_perfect_film_eV": -0.95, "shift_with_the_hole_eV": {"r²SCAN": -0.71, "LAK": -0.75, "HSE06": -0.75}}, {"line": "In 3d of atom 7", "is": "the nearest metal to an H on metal", "neighbours": "O at 2.11, 2.14, 2.32, 2.43 and 2.56 Å; H at 1.79 Å; nearest metal Ga at 3.01 Å", "from_the_defect_Å": 1.79, "in_the_perfect_film": "O at 2.05, 2.13, 2.16, 2.23 and 2.31 Å; nearest metal Ga at 2.90 Å", "moved_from_there_Å": 0.42, "initial-state_shift_in_r²SCAN_eV": 0.11, "of_which_the_change_from_the_perfect_film_eV": -0.34, "shift_with_the_hole_eV": {"r²SCAN": -0.08, "LAK": -0.05, "HSE06": -0.13}}], "other_atoms_within_4_Å": {"columns": "the atom (and its neighbours), its distance from the defect in Å, its initial-state shift in r²SCAN, and the change in that from the perfect film, in eV", "rows": ["O 85 (In3Zn) 2.59 0.08 -0.79", "Ga 29 (4 O) 2.78 -0.65 -0.53", "O 93 (InGaZn) 2.78 -0.69 -0.51", "O 162 (Ga2Zn) 2.83 0.02 -0.15", "In 2 (5 O) 3.06 0.46 -0.11", "O 83 (In3Zn, was In2Zn) 3.09 0.30 0.20", "In 16 (5 O) 3.10 -0.63 -0.23", "Zn 49 (4 O) 3.15 -0.31 -0.11", "O 98 (InGa2) 3.30 -0.24 -0.19", "O 159 (In2GaZn) 3.34 0.74 -0.04", "O 153 (In2Ga) 3.48 -0.64 -0.16", "In 22 (5 O) 3.50 -0.13 -0.36", "O 89 (InGaZn2, was InGaZn) 3.55 -0.38 -0.04", "O 111 (In2Zn2) 3.57 -0.52 -0.21", "In 19 (5 O) 3.61 0.44 -0.06", "Ga 41 (4 O) 3.61 -0.21 -0.05", "O 138 (InZn2) 3.65 -0.69 0.00", "O 77 (InGaZn) 3.74 0.32 -0.04", "O 124 (InGaZn) 3.82 -0.01 -0.03", "Ga 33 (4 O) 3.82 -0.27 -0.10", "O 155 (In2GaZn) 3.90 0.39 -0.05"]}, "initial-state_shifts_in_r²SCAN_of_the_cell's_96_O": {"mean_change_from_the_perfect_film_of_the_14_within_4_Å_eV": -0.21, "greatest_eV": {"here": 0.94, "at_the_same_sites_in_the_perfect_film": 0.91}, "number_over_+0.8_eV": {"here": 1, "at_the_same_sites_in_the_perfect_film": 2}}, "rough_addition_to_the_shifts_beside_the_defect_if_it_were_alone,_with_no_background_or_free_carriers,_as_a_point_charge_in_the_film's_calculated_static_permittivity_eV": -0.3, "mean_seconds_for_one_hole_on_16_vCPUs,_with_the_last_two_starting_from_r²SCAN's_orbitals": {"the start in PBEsol": 420, "r²SCAN": 656, "LAK": 752, "HSE06": 2958}, "run_times": ["r²SCAN ground state, with core levels and field gradients, in VASP, 2 runs (168 to 169 atoms): 689 to 758 s each on 16 vCPUs (Intel Xeon).", "single points with a core hole in r²SCAN, then LAK, then HSE06, in VASP, 2 runs (169 atoms): 3,977 to 5,601 s each on 16 vCPUs (Intel Xeon).", "LAK ground state, with core levels and field gradients, in VASP (169 atoms): 1,180 s on 16 vCPUs (AMD EPYC).", "HSE06 ground state, with core levels and field gradients, in VASP (169 atoms): 3,266 s on 16 vCPUs (Intel Xeon)."]}